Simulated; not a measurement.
{"property": "adsorption energy", "adsorbate": "ClF3", "adsorbate_name": "chlorine trifluoride", "adsorbate_formula": "ClF3", "surface": "bare amorphous InGaZnO₄", "series": ["Adsorption of fluorinating gases on bare amorphous InGaZnO₄, changing the gas", "Adsorption of the compounds MF3 on bare amorphous InGaZnO₄, changing the central atom M"], "definition": "The energy of the slab with one adsorbate, less those of the relaxed clean slab and the free adsorbate, so that a negative one means binding. It has no zero-point, thermal or spin–orbit term.", "method": "Plane-wave PAW DFT, with a dipole correction and Gaussian smearing of 0.01 eV, extrapolated to none. r²SCAN+rVV10 relaxed the slabs at a cutoff of 570 eV with the Γ point. rev-vdW-DF2, RPBE-D3, HSE06-D3 and ωB97M-V are self-consistent single points on those structures, at 510 eV (570 for ωB97M-V). D3 is the dftd3 library's, with zero damping for RPBE and Becke–Johnson damping for HSE06. The free adsorbate is in a box, at Γ. The DFT code's cutoffs are the middle of a smooth edge, and its single points have its search for lower electronic states. The slab's runs have no spin, and that with the adsorbate was tested for a magnetic state.", "slab": "The slab was cut from a glass that the learned potential PET-MAD-S 1.6 quenched from the melt, and that r²SCAN+rVV10 relaxed to zero stress. Its lower part is held, and carries three split water molecules. That potential placed the water, and annealed the slab, and r²SCAN+rVV10 then chose among several forms. Its cell has 51 O, 12 Zn, 12 In, 12 Ga and 6 H, and one adsorbate on one side, which is 0.86 per nm².", "search": "The learned potential PET-MAD with D3 and another learned potential proposed poses from 208 starts and 48 further moves. DFT took a few steps in 13 trials, and went on to relax 5. The search was for the whole molecule, and didn't look for its reactions, whose products may lie much lower. Starts were put in contact, so a barrier may lie between the gas and a structure here.", "known_errors": "Against 25 measured energies of small molecules on bare MgO, TiO₂ and ZnO, r²SCAN+rVV10 passed our check. It missed them by 0.12 eV on average (20% of their mean), always binding too strongly, and changes between like cases by 0.08 eV (23%). The other methods' errors in the energies were 9% in rev-vdW-DF2, 17% in RPBE-D3, 24% in HSE06-D3 and 19% in ωB97M-V. None of those adsorbates had Cl or F, so this case counts as unchecked. In 76 adsorptions of molecules on silicon and, less often, its oxide and nitride, mostly weak ones, the mean differences from our values corrected to CCSD(T) were 8% (0.05 eV) for r²SCAN+rVV10, 10% for rev-vdW-DF2, 12% for ωB97M-V, 15% for RPBE-D3 and 17% for HSE06-D3. In 70 random cases, two searches that were at least as thorough as this one differed by over 0.05 eV in five (by up to 1.2 eV, or about 50%), and in a sixth only one of them found a minimum with the molecule whole. So a lower structure is missed in a few per cent or more. In 25 cases, 1.3 to 2 times the area moved the energy by 0.02 eV on average (1%), and 0.19 at most. In 27 cases on nine crystalline faces, a slab half as thick again moved it by 0.01 eV on average (1%) and 0.08 at most, but on rutile TiO₂(110) the thickness moved it by up to 0.3 eV (12%). ", "notes": ["This is one patch of 1.2 nm² of one glass, whose sites differ from each other and from other patches'."], "doubts": ["Some of these results are doubtful; see the notes after them."], "adsorption_energy_eV": {"r²SCAN+rVV10": -1.3, "rev-vdW-DF2": -1.12, "RPBE-D3": -0.93, "HSE06-D3": -0.96, "ωB97M-V": -0.95}, "agreement": "The 5 functionals agree on the sign. They span 0.37 eV, or 28% of r²SCAN+rVV10's value.", "lower_product_from_another_start": {"about": "So in r²SCAN+rVV10 the whole adsorbate is at best metastable. The barrier to this wasn't calculated and may be high, and other products may lie lower.", "binding": "It is split into ClF2 (bonded to the surface's In and O) and F (bonded to the surface's Zn). Within the adsorbate 1 Cl–F bond opened.", "energy_from_the_same_zero_eV": {"r²SCAN+rVV10": -2.86, "rev-vdW-DF2": -2.42, "RPBE-D3": -2.21, "HSE06-D3": -2.7, "ωB97M-V": -2.92}}, "in_r²SCAN+rVV10": {"geometry": {"about": "A bond here is a distance within 0.4 Å of the sum of two covalent radii, or 0.3 Å with H.", "binding": "1 of its F is bonded to 1 Zn of the surface.", "bonds_to_the_surface": {"adsorbate F (which had bonds to 1 Cl) to surface Zn (which had bonds to 3 O)": {"ang": [1.97], "bond_index_ICOBI": [0.16]}}, "height_of_its_lowest_F_over_the_outermost_O_ang": -0.03, "its_most_changed_bonds_free_and_adsorbed_ang": {"Cl–F": [[1.713, 2.045], [1.614, 1.681], [1.713, 1.677]]}, "largest_move_in_the_slab_but_for_H_ang": {"O": 0.24}, "shortest_distance_to_its_periodic_images_ang": 7.62}, "parts_of_the_energy_eV": {"straining_the_slab": 0.53, "straining_the_adsorbate": 0.75, "joining_the_two_in_those_shapes": -2.58}, "rVV10's_term_within_the_whole_eV": -0.25, "bader_charges_e": {"net_on_the_adsorbate's_atoms": -0.27, "at_its_closest_bonds_before_and_after": {"adsorbate F (which had bonds to 1 Cl)": [-0.47, -0.63], "surface Zn (which had bonds to 3 O)": [1.28, 1.33]}}, "dipole_of_the_free_adsorbate_debye": 0.57, "shift_of_the_vacuum_level_on_adsorption_eV": 0.36, "vibrations": {"about": "Harmonic and unscaled. The slab is fixed but for atoms bonded to the adsorbate (unless 6.5 or more times as heavy as their partner), so some modes are partly the slab's. The zero-point change is with all of it fixed. The adsorbed list has only modes with over 12% of their kinetic energy on the adsorbate. Modes against the surface are rough, and those under 100 cm⁻¹ aren't listed.", "free_per_cm": [741, 699, 522, 418, 326, 309], "adsorbed_per_cm": [640, 620, 422, 356, 340, 293, 221, 185, 159, 129, 117], "change_of_zero_point_energy_on_adsorption_eV": 0.02}, "other_relaxed_structures": [{"binding": "1 of its F is bonded to 1 Ga of the surface.", "closest_bonds": ["adsorbate F (which had bonds to 1 Cl) to surface Ga (which had bonds to 4 O), 1.97 Å"], "energy_from_the_same_zero_eV": -1.26}], "structure": {"about": "In Å, from the slab's nearest atom, with z along the outward normal.", "cell_ang": [[10.829, 0.0, 0.0], [0.318, 10.751, 0.0], [0.0, 0.0, 32.0]], "adsorbate": ["Cl 0.19 1.80 2.10", "F 0.92 -0.07 1.73", "F 0.15 1.57 3.77", "F -0.56 3.30 2.23"], "nearest_atoms_of_the_slab": ["Zn 0.00 0.00 0.00", "O 0.22 2.02 0.01", "Ga -0.82 3.51 -0.48", "O -0.18 5.10 0.17", "O 1.37 -1.16 -0.78", "O 2.22 3.95 1.76", "Zn 2.30 -2.58 0.36", "Zn 3.33 -0.28 -0.54", "Ga 1.70 5.17 0.57", "O 3.03 1.56 -0.47", "O -1.88 -0.06 -0.36", "O -2.53 2.97 -0.64", "O 1.08 -3.80 0.95"]}}, "orbital_levels_from_the_vacuum_eV": {"about": "A thin slab's edges differ from a thick crystal's, and may be those of either face. An empty level within 1.2 eV of the vacuum is left out.", "r²SCAN+rVV10": {"clean_slab_over_the_whole_zone": {"highest_filled": -7.22, "lowest_empty": -5.28}, "free_adsorbate": {"highest_filled": -8.42, "lowest_empty": -4.98}, "with_the_adsorbate_on_the_mesh": {"highest_filled": -7.62, "lowest_empty": -5.63, "shares_of_those_on_the_adsorbate": [0.0, 0.02]}}, "HSE06": {"clean_slab_over_the_whole_zone": {"highest_filled": -8.01, "lowest_empty": -4.99}, "free_adsorbate": {"highest_filled": -9.54, "lowest_empty": -4.42}, "with_the_adsorbate_on_the_mesh": {"highest_filled": -8.45, "lowest_empty": -5.34, "shares_of_those_on_the_adsorbate": [0.0, 0.02]}}}, "notes_on_the_results": {"doubts": ["It counts as whole, but has 1 Cl–F bond stretched by over 18%, and so has gone part of the way to a reaction."]}, "runs_below": "They are those on the slab with its adsorbate, and any that ran out of memory. The references' had like inputs, and are left out with their warnings. The first steps were stopped after six on purpose, which the DFT code can call a failure.", "run_times": ["relaxations with a learned potential, and not DFT (97 atoms): 42 s on one shared H100.", "search for poses with the learned potential PET-MAD-S 1.6.0 and D3 (97 atoms): 915 s on 16 vCPUs (AMD EPYC).", "r²SCAN+rVV10 first steps from several poses in the DFT code, 4 runs (97 atoms): 114 to 690 s each on 8 vCPUs (AMD EPYC, Intel Xeon).", "r²SCAN+rVV10 relaxation, 4 runs (97 atoms): 143 to 364 s each on 8 vCPUs (AMD EPYC, Intel Xeon).", "r²SCAN+rVV10 forces at displaced structures, for vibrations, in the DFT code (97 atoms): 1,941 s on 8 vCPUs (Intel Xeon).", "r²SCAN+rVV10 single point, 3 runs (97 atoms): 102 to 410 s each on 8 vCPUs (AMD EPYC, Intel Xeon).", "rev-vdW-DF2 and RPBE single points, 2 runs (97 atoms): 34 to 58 s each on 8 vCPUs (AMD EPYC, Intel Xeon).", "HSE06 single point, 2 runs (97 atoms): 304 to 317 s each on 8 vCPUs (AMD EPYC).", "run in the DFT code that needed more memory, 2 runs: 308 to 369 s each on 8 vCPUs (AMD EPYC).", "ωB97M-V single point, 2 runs (97 atoms): 472 to 793 s each on 16 vCPUs (Intel Xeon)."]}